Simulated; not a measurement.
{"formula": "GeSb2Te4", "space_group": "R3m", "property": "shifts of the vibrations at Γ with pressure", "method": {"name": "harmonic modes at Γ, from force constants by displacements in r²SCAN+rVV10, in cells with 1% less and more volume, with the shape and atoms relaxed", "program": "The DFT code, with our own scripts for the modes and their slopes", "known_error": "In our tests on 14 insulators without moments, half of 62 measured slopes, all under 10 cm⁻¹ per GPa, were met within 0.4, and nine in ten within 1.1."}, "notes": ["A Grüneisen parameter is −d ln ν/d ln V, and a slope is that times the frequency over the bulk modulus, both at zero pressure and 0 K.", "Under 50 cm⁻¹ neither a Grüneisen parameter nor a slope counts as a value, since a small error in the forces can change them much.", "In our tests, two codes' Grüneisen parameters differed by up to 0.15 for lines above 170 cm⁻¹, and mostly by up to 0.4 for those from 90 to 150, and none under 90 was compared. For a line near 90 cm⁻¹ that pressure softens fast, they were −5.9 and −4.4.", "Polar modes are taken at their transverse frequencies.", "The values leave out spin–orbit coupling.", "The remaining notes are on the crystal's structure and ground state.", "Without spin–orbit coupling, a narrow gap in r²SCAN+rVV10 of a compound of Sb, Te, Hg or Tl can be too wide as well as too narrow.", "With spin–orbit coupling a gap in r²SCAN+rVV10 is usually too narrow, so it needn't be nearer the real one than the gap without."], "caution": "The crystal's structure or ground state is in some doubt; see the notes after the results.", "structure": {"cell": {"a": 4.223, "c": 42.779}, "sites": [["Ge", "3a", 0, 0, 0], ["Sb", "3a", 0, 0, 0.2422], ["Sb", "3a", 0, 0, 0.4816], ["Te", "3a", 0, 0, 0.1081], ["Te", "3a", 0, 0, 0.3663], ["Te", "3a", 0, 0, 0.6164], ["Te", "3a", 0, 0, 0.8624]], "relaxed_in": "r²SCAN+rVV10", "starting_structure": "a calculated one from the Materials Project"}, "values": {"highest_mode_slope_cm-1_per_GPa": 2.4, "highest_mode_gruneisen_parameter": 0.4, "least_gruneisen_parameter_of_modes_from_50_cm-1": 0.4, "modes": [{"frequency_cm-1": 36, "symmetry": "E", "allowed_in": "Raman and infrared", "gruneisen_parameter": null, "slope_cm-1_per_GPa": null, "kinetic_energy_and_motion": "Te 54%, Ge 26%, Sb 20%"}, {"frequency_cm-1": 48, "symmetry": "E", "allowed_in": "Raman and infrared", "gruneisen_parameter": null, "slope_cm-1_per_GPa": null, "kinetic_energy_and_motion": "Sb 54%, Te 45%"}, {"frequency_cm-1": 53, "symmetry": "A1", "allowed_in": "Raman and infrared", "gruneisen_parameter": 5.2, "slope_cm-1_per_GPa": 9.2, "kinetic_energy_and_motion": "Te 65%, Ge 23%"}, {"frequency_cm-1": 69, "symmetry": "A1", "allowed_in": "Raman and infrared", "gruneisen_parameter": 1.4, "slope_cm-1_per_GPa": 3.3, "kinetic_energy_and_motion": "Te 65%, Sb 34%"}, {"frequency_cm-1": 84, "symmetry": "E", "allowed_in": "Raman and infrared", "gruneisen_parameter": 2.2, "slope_cm-1_per_GPa": 6.2, "kinetic_energy_and_motion": "Sb 50%, Te 47%; stretches Sb–Te"}, {"frequency_cm-1": 101, "symmetry": "E", "allowed_in": "Raman and infrared", "gruneisen_parameter": 0.5, "slope_cm-1_per_GPa": 1.8, "kinetic_energy_and_motion": "Te 96%"}, {"frequency_cm-1": 110, "symmetry": "E", "allowed_in": "Raman and infrared", "gruneisen_parameter": 0.5, "slope_cm-1_per_GPa": 1.8, "kinetic_energy_and_motion": "Te 56%, Sb 42%; stretches Sb–Te"}, {"frequency_cm-1": 116, "symmetry": "A1", "allowed_in": "Raman and infrared", "gruneisen_parameter": 0.8, "slope_cm-1_per_GPa": 2.9, "kinetic_energy_and_motion": "Te 99%; stretches Sb–Te"}, {"frequency_cm-1": 140, "symmetry": "E", "allowed_in": "Raman and infrared", "gruneisen_parameter": 0.4, "slope_cm-1_per_GPa": 1.8, "kinetic_energy_and_motion": "Ge 57%, Te 40%; stretches Ge–Te"}, {"frequency_cm-1": 162, "symmetry": "A1", "allowed_in": "Raman and infrared", "gruneisen_parameter": 0.4, "slope_cm-1_per_GPa": 2.0, "kinetic_energy_and_motion": "Sb 56%, Te 40%; stretches Sb–Te"}, {"frequency_cm-1": 176, "symmetry": "A1", "allowed_in": "Raman and infrared", "gruneisen_parameter": 0.48, "slope_cm-1_per_GPa": 2.8, "kinetic_energy_and_motion": "Sb 62%, Te 37%; stretches Sb–Te"}, {"frequency_cm-1": 186, "symmetry": "A1", "allowed_in": "Raman and infrared", "gruneisen_parameter": 0.4, "slope_cm-1_per_GPa": 2.4, "kinetic_energy_and_motion": "Ge 61%, Te 33%; stretches Ge–Te"}], "bulk_modulus_GPa": 30, "percent_change_of_axes_for_1_percent_of_volume": {"a": 0.22, "c": 0.57}}, "ground_state": {"method": "r²SCAN+rVV10", "program": "dft", "energy_above_hull_meV_per_atom": 17, "magnetic_order": "none"}, "notes_on_the_results": {"notes": ["A separate calculation of its harmonic spectrum, by frozen waves, found no imaginary mode at its own wavevectors.", "The remaining notes are on the crystal's structure and ground state.", "The crystal's relaxation moved far from the starting structure.", "Another structure of this formula, one from Alexandria in space group R-3m, lies 9 meV per atom below the crystal."]}, "run_times": {"this_property": ["r²SCAN+rVV10 relaxation in a fixed cell, 7 runs (7 atoms, 196 k-points): from 5 s (1 step) to 13 s (5 steps) on 16 vCPUs (AMD EPYC), summing to 62 s.", "r²SCAN+rVV10 finite-difference Γ-point phonons with their ground state, 4 runs (7 atoms): from 79 s (196 k-points) to 4.0 min (784 k-points) on 16 vCPUs (AMD EPYC), summing to 13 min.", "Together these used 3.8 vCPU-hours."]}}